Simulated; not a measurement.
{"formula": "Y2Hf2O5S2", "space_group": "I4/mmm", "property": "phonon spectrum", "method": {"name": "harmonic phonons by finite displacements in r²SCAN", "program": "Our DFT code for the forces and phonopy 4.13 for the interpolation, with our own scripts for the force constants and sums", "known_error": "In our tests of r²SCAN, 11 of 136 crystals with a measured structure had an imaginary mode, and in 7 crystals whose lowest mode was at 20i to 73i cm⁻¹, VASP's lay within 9 cm⁻¹ of it."}, "notes": ["The force constants are from frozen waves at 10 distinct wavevectors, on a superlattice that is at least 11 Å across.", "The LO–TO splitting is from Born charges and ε∞ found by perturbation theory in our DFT code with r²SCAN.", "The optical frequencies at Γ are without the shift of the longitudinal modes.", "The zone's boundary is listed only where a wave doubles the cell.", "The dispersion's lines are in the reciprocal axes of the conventional cell, and run from Γ up to the wave that doubles the primitive cell. At ζ = 0 the longitudinal modes have their shift for that direction.", "A negative frequency is an imaginary one.", "Wavevectors q are in the reciprocal axes of the conventional cell.", "The values leave out spin–orbit coupling.", "The remaining notes are on the crystal's structure and ground state.", "The gap in r²SCAN is typically 20 to 30% too narrow, by our tests."], "caution": "Some of these results are doubtful; see the notes after them.", "structure": {"cell": {"a": 3.91, "c": 23.669}, "sites": [["Y", "4e", 0, 0, 0.328], ["Hf", "4e", 0, 0, 0.0821], ["O", "2a", 0, 0, 0], ["O", "8g", 0, 0.5, 0.1071], ["S", "4e", 0, 0, 0.2073]], "relaxed_in": "r²SCAN", "starting_structure": "a calculated one from the Alexandria database"}, "values": {"has_imaginary_modes": true, "most_imaginary_frequency_cm-1": -36, "most_imaginary_at": "q = (1/2, 1/2, 0)", "highest_frequency_cm-1": 957, "optical_frequencies_at_gamma_cm-1": [53, 53, 118, 118, 129, 129, 154, 155, 185, 185, 194, 194, 228, 235, 235, 254, 254, 257, 257, 262, 299, 315, 318, 435, 510, 612, 612, 612, 612, 865], "highest_longitudinal_frequency_at_gamma_cm-1": 957, "frequencies_at_zone_boundary_cm-1": {"q = (1/2, 1/2, 0)": [-36, -36, 105, 129, 129, 131, 131, 136, 137, 140, 152, 182, 202, 214, 223, 235, 249, 251, 266, 269, 269, 272, 336, 337, 345, 345, 463, 465, 604, 606, 709, 825, 873], "q = (0, 0, 1)": [28, 28, 43, 43, 68, 102, 122, 122, 126, 126, 185, 185, 186, 194, 194, 225, 235, 235, 254, 254, 258, 258, 299, 314, 319, 332, 499, 509, 612, 612, 612, 612, 957], "q = (1/2, 0, 1/2)": [83, 92, 104, 105, 119, 128, 128, 143, 183, 187, 188, 200, 206, 211, 211, 215, 222, 244, 266, 268, 324, 325, 342, 361, 378, 380, 384, 396, 597, 597, 685, 772, 858]}, "dispersion_cm-1": {"(ζ, 0, 0)": {"ζ = 0": [0, 0, 0, 53, 53, 118, 118, 129, 129, 154, 155, 185, 185, 194, 214, 228, 235, 235, 254, 254, 257, 262, 299, 315, 318, 371, 435, 510, 612, 612, 612, 707, 865], "ζ = 1/2": [83, 92, 104, 105, 119, 128, 128, 144, 182, 187, 187, 200, 208, 211, 211, 213, 222, 244, 265, 269, 324, 325, 342, 361, 378, 383, 383, 396, 597, 597, 685, 772, 858], "ζ = 1": [28, 28, 43, 43, 68, 102, 122, 122, 126, 126, 185, 185, 186, 194, 194, 225, 235, 235, 254, 254, 258, 258, 299, 314, 319, 332, 499, 509, 612, 612, 612, 612, 957]}, "(ζ, ζ, 0)": {"ζ = 0": [0, 0, 0, 53, 53, 118, 118, 129, 129, 154, 155, 185, 185, 194, 214, 228, 235, 235, 254, 254, 257, 262, 299, 315, 318, 371, 435, 510, 612, 612, 612, 707, 865], "ζ = 1/4": [77, 97, 103, 106, 112, 131, 149, 155, 155, 170, 187, 190, 196, 196, 220, 225, 227, 233, 236, 239, 243, 290, 321, 327, 390, 410, 411, 420, 610, 611, 681, 786, 864], "ζ = 1/2": [-36, -36, 105, 129, 129, 131, 131, 136, 137, 140, 152, 182, 202, 214, 223, 235, 249, 251, 266, 269, 269, 272, 336, 337, 345, 345, 463, 465, 604, 606, 709, 825, 873]}, "(0, 0, ζ)": {"ζ = 0": [0, 0, 0, 53, 53, 118, 118, 129, 129, 155, 155, 185, 185, 194, 194, 228, 235, 235, 254, 254, 257, 257, 299, 315, 318, 332, 498, 510, 612, 612, 612, 612, 957], "ζ = 1/2": [17, 17, 41, 49, 49, 120, 120, 126, 128, 128, 177, 185, 185, 194, 194, 227, 235, 235, 254, 254, 257, 257, 299, 315, 319, 332, 499, 509, 612, 612, 612, 612, 957], "ζ = 1": [28, 28, 43, 43, 68, 102, 122, 122, 126, 126, 185, 185, 186, 194, 194, 225, 235, 235, 254, 254, 258, 258, 299, 314, 319, 332, 499, 509, 612, 612, 612, 612, 957]}}, "density_of_states": {"bin_width_cm-1": 50, "percent_of_modes": [1, 7, 17, 15, 18, 8, 7, 6, 5, 1, 0, 0, 6, 2, 1, 2, 1, 3, 0, 0], "percent_imaginary": "<0.1"}, "mean_frequency_cm-1": null, "zero_point_energy_meV_per_atom": null, "vibrational_entropy_J_per_K_mol_atoms": null, "isochoric_heat_capacity_J_per_K_mol_atoms": null}, "ground_state": {"method": "r²SCAN", "program": "our DFT code", "energy_above_hull_meV_per_atom": 26, "magnetic_order": "none"}, "notes_on_the_results": {"notes": ["There are imaginary modes at 2 of the 10 wavevectors that were calculated. The lowest calculated mode is 36i cm⁻¹ at q = (1/2, 1/2, 0). It has 100% of its kinetic energy on O, and moves the atoms mostly perpendicular to c. O moves furthest. So the crystal would distort at 0 K, unless zero-point motion prevents it. Heat can make such a structure stable, which harmonic phonons can't show.", "The sums over the modes don't count as values, since they need every mode to be real. With every imaginary mode taken as a real one of the same size, the sums over the zone give a mean frequency of 295 cm⁻¹, a zero-point energy of 54.9 meV per atom, and at 298 K an entropy of 23.9 and a heat capacity of 20.6 J/(K·mol of atoms). The lowest gap in the spectrum runs from 510 to 597 cm⁻¹."]}, "run_times": {"this_property": ["Our DFT code, r²SCAN single point (11 atoms, 256 k-points): 17 s on 4 vCPUs (Intel Xeon).", "Our DFT code, r²SCAN single point, 67 runs: from 15 s (11 atoms, 256 k-points) to 3.1 min (44 atoms, 64 k-points) on 16 vCPUs (Intel Xeon), summing to 82 min.", "Our DFT code, r²SCAN DFPT permittivity and Born charges with their ground state (11 atoms, 100 k-points, further k-points of its own for the field's response): 13 s on 16 vCPUs (AMD EPYC).", "phonopy, phonon spectrum and thermal properties from given force constants (11 atoms): 3 s on 4 vCPUs (AMD EPYC).", "phonopy, phonon density of states from given force constants (11 atoms): 2 s on 4 vCPUs (AMD EPYC).", "phonopy, phonon dispersion from given force constants (11 atoms): 1 s on 4 vCPUs (AMD EPYC).", "Together these used 22 vCPU-hours."]}}